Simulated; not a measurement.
{"formula": "BiTeI", "space_group": "P3m1", "property": "the electronic and static permittivities, Born charges and optical vibrations at Γ", "method": {"name": "the dielectric response, starting from the crystal as relaxed in HSEsol", "program": "our DFT code", "run_in": "HSEsol", "as_run": ["Our DFT code calculated the response to a field and the vibrations at Γ by perturbation theory in HSEsol, for the relaxed crystal."], "by_quantity": ["birefringence: HSEsol, of the electrons alone, at long wavelengths; in size", "refractive index: HSEsol, of the electrons alone, at long wavelengths"], "in_general": "Perturbation theory gives the electronic permittivity and, except in most magnets, the Born charges. Where it can't take the ground state's functional, another stands in. Harmonic vibrations give the ions' part. Against measurements, r²SCAN's electronic permittivity was typically 5% off (HSE06's 2%), at worst 31% high or 66% low, and the top frequency 3%. Across 120 crystals, r²SCAN's static permittivity was typically 4% off below 20, and 21% above. Our DFT code gives the electrons' response and force constants. A repeat uses VASP. Our own scripts take slopes where runs give only forces or Berry phases, impose symmetry and sum rules, find the modes, and apply Gonze and Lee's formulas.", "caveats": ["It is sometimes given in P3, a subgroup of this structure's P3m1."]}, "notes": ["Our DFT code calculated the response to a field and the vibrations at Γ by perturbation theory in HSEsol, for the relaxed crystal."], "values": {"electronic_permittivity": 10.55, "static_permittivity": 26.3, "refractive_index": 3.248, "birefringence": 0.791, "lowest_optical_vibration_at_Γ_in_cm⁻¹": 62, "highest_vibration_at_Γ_without_the_longitudinal_shift_in_cm⁻¹": 156, "highest_vibration_at_Γ_with_the_longitudinal_shift_in_cm⁻¹": 159}, "structure": {"cell": {"a": 4.329, "c": 6.94}, "sites": [["Bi", "1a", 0, 0, 0], ["Te", "1b", "1/3", "2/3", 0.2416], ["I", "1c", "2/3", "1/3", 0.7015]], "relaxed_in": "HSEsol", "starting_structure": "a calculated one from the Materials Project"}, "notes_on_the_results": {"notes": ["Electronic permittivity ε∞, with the ions held: 12.18 in the plane of a and b and 7.29 along c, with a mean of 10.55. Well below the gap and above the vibrations, the mean gives a refractive index of 3.248, and the birefringence is 0.791, with the lower index for a field along c.", "Born charges in e, as means over directions: Bi +4.37 (principal values +1.74, +5.68 and +5.68), Te −1.95 (principal values −2.88, −2.88 and −0.09), I −2.42 (principal values −2.80, −2.80 and −1.66). For a shift and a field along c they are +1.74, −0.09 and −1.66.", "Static permittivity, with the ions free and the cell held: 35.2 in the plane of a and b and 8.56 along c, with a mean of 26.3. Of the 15.8 that the ions add to the mean, 12.8 comes from the vibration at 62 cm⁻¹ (kinetic energy 66% I and 34% Bi) and 2.52 from that at 112 cm⁻¹ (72% Te and 21% Bi). The polar vibrations' mean frequency, weighted by what each adds and taken over inverse squares, is 67 cm⁻¹.", "Optical vibrations at Γ, without the longitudinal shift, in cm⁻¹: 62* (×2), 100*, 112* (×2), 156*. Those marked * are infrared-active. The lowest one's kinetic energy is 66% I and 34% Bi, and the highest one's 51% Te and 46% Bi. With the field that a long polar wave brings, the highest frequency in any direction is 159 cm⁻¹, and that vibration's kinetic energy is 49% Bi and 46% Te."]}, "run_times": {"this_calculation": ["Our DFT code, HSEsol DFPT Γ-point phonons with their ground state (3 atoms, 196 k-points): 2.7 min on 32 vCPUs (Intel Xeon).", "Our DFT code, HSEsol single point (3 atoms, 48 k-points): 23 s on 16 vCPUs (Intel Xeon).", "Our DFT code, HSEsol DFPT permittivity and Born charges with their ground state (3 atoms, 48 k-points, 600-point k-mesh for the field's response in a reduced basis, 18-point k-mesh for the exact exchange in that response): 2.3 min on 32 vCPUs (AMD EPYC).", "Together these used 2.8 vCPU-hours."]}}